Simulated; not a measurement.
{"formula": "Rb2KEuF6", "space_group": "P2_1/c", "property": "band gap", "method": {"name": "HSE06, without phonons or spin–orbit coupling", "program": "dft", "known_error": "We have no test on trivalent europium, whose empty 4f level may set the gap, and in our tests on three chalcogenides of divalent europium, whose gaps start from 4f levels, HSE06 was 1 to 1.5 eV narrower than the measured gap."}, "notes": ["HSE06 with spin–orbit coupling isn't set up here for magnets.", "Spin–orbit coupling, which is left out, splits a partly filled f shell, and may change this gap markedly.", "Coordinates of k are in the reciprocal axes of the conventional cell.", "The remaining notes are on the crystal's structure and ground state.", "r²SCAN puts Eu's filled 4f levels too high, which narrows the gap of a compound of divalent Eu or closes it, and its volume can be 5% too small. It also binds trivalent Eu too weakly, by about 0.6 eV for each Eu atom beyond its usual error, in our test against measurement.", "r²SCAN can choose the wrong magnetic order, or give one to a crystal that really has none."], "caution": "The crystal's structure or ground state is in some doubt; see the notes after the results.", "values": {"band_gap_eV": 5.31, "gap_type": "direct", "valence_top_at": "Γ", "conduction_bottom_at": "Γ", "least_direct_gap_eV": 5.31, "band_gap_with_spin_orbit_eV": null}, "structure": {"cell": {"a": 6.553, "b": 6.703, "c": 11.236, "beta": 124.84}, "sites": [["Rb", "4e", 0.2314, 0.0459, 0.7476], ["K", "2a", 0, 0, 0], ["Eu", "2d", 0.5, 0, 0.5], ["F", "4e", 0.1817, 0.1905, 0.451], ["F", "4e", 0.2519, 0.7353, 0.441], ["F", "4e", 0.3716, 0.0471, 0.2708]], "relaxed_in": "r²SCAN", "starting_structure": "a guess, made by putting other elements into another crystal's structure, and relaxing or resizing it with learned potentials"}, "ground_state": {"method": "r²SCAN", "program": "dft", "energy_above_hull_meV_per_atom": 21, "band_gap_eV": 0.99, "magnetic_order": "ferromagnetic", "kind_of_order_is_decided_in_this_method": false}, "notes_on_the_results": {"notes": ["Both edges belong to the majority spin.", "The conduction bands are as low at the zone-boundary point k = (0, 0.5, 0.5), to within 0.01 eV.", "The remaining notes are on the crystal's structure and ground state.", "Its Eu has a moment of about 6 μB, which marks it as trivalent, or nearly so. The real trivalent ion has no moment in its ground state, since its orbital moment, which is left out here, cancels its spin. r²SCAN also puts its one empty majority-spin 4f level at or just above the Fermi level, which closes any real gap or makes it far too narrow.", "The magnetic order is undecided, since the lowest states are too close to rank with confidence."]}, "run_times": {"this_property": ["HSE06 single point with band energies (20 atoms, 24 k-points, bands at 7 k-points, spin-polarised): 69 s on 16 vCPUs (AMD EPYC)."]}}